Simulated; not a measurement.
{"formula": "V2F7", "space_group": "C2/c", "property": "phonon spectrum", "method": {"name": "harmonic phonons by finite displacements in r²SCAN+U", "program": "The DFT code for the forces and phonopy 4.13 for the interpolation, with our own scripts for the force constants and sums", "known_error": "In our tests of r²SCAN on magnetic insulators, mostly with a U, the highest optical frequency at Γ, without any longitudinal shift, was typically 1% from the measured one and at worst 35% (17 crystals), and the entropy, which lacks the spins' part, up to 22% too low (4)."}, "notes": ["The force constants are from frozen waves at 6 distinct wavevectors, on a superlattice that is at least 13 Å across.", "The LO–TO splitting is from Born charges and ε∞ found by perturbation theory with PBEsol+U, on the crystal as relaxed in PBEsol+U, with a U of 2.4 eV on V, so the longitudinal modes and the highest frequency are less sure than the rest.", "The optical frequencies at Γ are without the shift of the longitudinal modes.", "The sums over the modes are given whether or not the crystal survives to each temperature, and leave out anharmonicity, thermal expansion and the spins' part.", "An instability between the calculated wavevectors could be missed, as could a weak one to a uniform strain.", "The Debye temperature is that of a Debye spectrum with the same mean frequency, and can lie far from the usual one, which rests on the sound waves.", "The dispersion's lines are in the reciprocal axes of the conventional cell, and run from Γ up to the wave that doubles the primitive cell. A point with * is interpolated, which is least sure for the lowest branches, and can make a real mode imaginary. At ζ = 0 the longitudinal modes have their shift for that direction.", "Wavevectors q are in the reciprocal axes of the conventional cell.", "The remaining notes are on the crystal's structure and ground state.", "In our tests on five chlorides and bromides, the gap in r²SCAN with a U was up to 1.5 eV too narrow. We have tested no fluoride, whose gap may be several eV too narrow.", "r²SCAN+U can choose the wrong magnetic order, or give one to a crystal that really has none.", "With a U, an order of the d orbitals can distort a crystal far more than it really does."], "caution": "Some of these results are doubtful; see the notes after them.", "structure": {"cell": {"a": 12.975, "b": 6.544, "c": 7.307, "beta": 123.98}, "sites": [["V", "4a", 0, 0, 0], ["V", "4c", 0.25, 0.25, 0], ["F", "4e", 0, 0.0992, 0.25], ["F", "8f", 0.1229, 0.2018, 0.0545], ["F", "8f", 0.1312, 0.1923, 0.6933], ["F", "8f", 0.2098, 0.4932, 0.4532]], "relaxed_in": "r²SCAN+U (U = 1 eV on V)", "starting_structure": "a calculated one from the Materials Project"}, "values": {"has_imaginary_modes": null, "highest_frequency_cm-1": 822, "optical_frequencies_at_gamma_cm-1": [54, 85, 92, 97, 102, 123, 126, 128, 131, 135, 139, 146, 166, 181, 186, 193, 208, 213, 215, 234, 236, 239, 246, 250, 258, 284, 284, 296, 309, 318, 320, 322, 339, 443, 447, 455, 460, 464, 473, 477, 483, 488, 491, 501, 523, 580, 612, 678, 681, 760, 774], "highest_longitudinal_frequency_at_gamma_cm-1": 822, "frequencies_at_zone_boundary_cm-1": {"q = (1, 0, 0)": [20, 52, 54, 79, 86, 98, 101, 103, 105, 114, 120, 130, 130, 140, 154, 162, 170, 190, 202, 208, 221, 232, 236, 243, 254, 269, 273, 282, 302, 307, 307, 312, 334, 347, 357, 364, 369, 375, 381, 394, 428, 433, 472, 494, 505, 514, 573, 610, 637, 639, 683, 688, 757, 782], "q = (1/2, 1/2, 0)": [25, 46, 55, 71, 75, 88, 88, 106, 117, 125, 129, 129, 133, 136, 162, 166, 173, 181, 197, 214, 216, 224, 224, 237, 244, 257, 273, 277, 284, 302, 305, 314, 316, 326, 353, 362, 372, 377, 439, 452, 464, 475, 484, 488, 497, 505, 511, 579, 604, 622, 678, 684, 798, 802], "q = (1/2, 1/2, 1/2)": [38, 50, 56, 66, 73, 94, 104, 112, 115, 115, 131, 131, 140, 148, 151, 155, 170, 188, 202, 206, 209, 225, 230, 244, 250, 263, 284, 292, 296, 304, 314, 318, 335, 343, 353, 356, 374, 402, 403, 429, 433, 455, 471, 475, 481, 488, 556, 565, 618, 646, 680, 682, 787, 802], "q = (0, 0, 1/2)": [46, 46, 71, 71, 91, 91, 97, 97, 110, 110, 133, 133, 142, 142, 154, 154, 180, 180, 196, 196, 226, 226, 234, 234, 261, 261, 283, 283, 308, 308, 315, 315, 327, 327, 367, 367, 379, 379, 406, 406, 460, 460, 469, 469, 485, 485, 575, 575, 650, 650, 682, 682, 769, 769], "q = (1, 0, 1/2)": [52, 52, 60, 60, 88, 88, 96, 96, 122, 122, 138, 138, 144, 144, 156, 156, 180, 180, 199, 199, 221, 221, 231, 231, 266, 266, 286, 286, 296, 296, 315, 315, 338, 338, 367, 367, 380, 380, 419, 419, 451, 451, 475, 475, 483, 483, 576, 576, 642, 642, 682, 682, 768, 768]}, "dispersion_cm-1": {"(ζ, 0, 0)": {"ζ = 0": [0, 0, 0, 54, 85, 92, 98, 102, 123, 126, 128, 135, 139, 146, 153, 166, 181, 186, 206, 207, 213, 217, 234, 238, 239, 246, 250, 279, 284, 285, 296, 309, 318, 320, 322, 339, 443, 448, 455, 461, 464, 473, 483, 488, 491, 501, 523, 580, 612, 650, 678, 681, 760, 780], "ζ = 1/2*": [37, 47, 48, 74, 74, 82, 105, 105, 113, 118, 123, 134, 137, 141, 153, 160, 167, 203, 208, 218, 218, 224, 230, 238, 242, 253, 259, 279, 295, 296, 304, 313, 320, 322, 326, 343, 414, 418, 423, 438, 450, 451, 472, 493, 496, 507, 557, 595, 625, 645, 681, 685, 758, 781], "ζ = 1": [20, 52, 54, 79, 86, 98, 101, 103, 105, 114, 120, 130, 130, 140, 154, 162, 170, 190, 202, 208, 221, 232, 236, 243, 254, 269, 273, 282, 302, 307, 307, 312, 334, 347, 357, 364, 369, 375, 381, 394, 428, 433, 472, 494, 505, 514, 573, 610, 637, 639, 683, 688, 757, 782]}, "(0, ζ, 0)": {"ζ = 0": [0, 0, 0, 54, 86, 92, 97, 102, 123, 128, 128, 131, 135, 141, 146, 166, 181, 186, 193, 207, 215, 221, 234, 236, 239, 249, 251, 258, 284, 285, 296, 309, 318, 320, 322, 339, 443, 447, 456, 460, 464, 477, 479, 487, 488, 501, 523, 561, 580, 612, 678, 681, 774, 822], "ζ = 1/2*": [34, 42, 53, 69, 88, 89, 97, 102, 106, 118, 119, 133, 142, 144, 151, 164, 164, 202, 205, 209, 212, 228, 235, 245, 248, 251, 254, 266, 290, 299, 307, 311, 320, 321, 328, 342, 411, 416, 432, 442, 443, 459, 476, 493, 496, 506, 547, 553, 611, 625, 679, 682, 790, 811], "ζ = 1": [20, 52, 54, 79, 86, 98, 101, 103, 105, 114, 120, 130, 130, 140, 154, 162, 170, 190, 202, 208, 221, 232, 236, 243, 254, 269, 273, 282, 302, 307, 307, 312, 334, 347, 357, 364, 369, 375, 381, 394, 428, 433, 472, 494, 505, 514, 573, 610, 637, 639, 683, 688, 757, 782]}, "(0, 0, ζ)": {"ζ = 0": [0, 0, 0, 54, 85, 92, 98, 102, 123, 126, 130, 135, 139, 144, 150, 166, 181, 186, 196, 207, 213, 215, 234, 239, 246, 250, 251, 268, 284, 285, 296, 309, 318, 320, 322, 339, 443, 448, 455, 463, 464, 473, 483, 484, 491, 500, 523, 580, 612, 661, 678, 681, 760, 778], "ζ = 1/4*": [30, 43, 56, 75, 80, 83, 99, 101, 107, 115, 133, 136, 138, 140, 153, 164, 179, 183, 196, 205, 212, 229, 233, 246, 250, 255, 265, 270, 297, 297, 304, 312, 314, 325, 333, 340, 417, 424, 441, 447, 461, 465, 473, 475, 487, 488, 548, 583, 628, 659, 679, 682, 762, 775], "ζ = 1/2": [46, 46, 71, 71, 91, 91, 97, 97, 110, 110, 133, 133, 142, 142, 154, 154, 180, 180, 196, 196, 226, 226, 234, 234, 261, 261, 283, 283, 308, 308, 315, 315, 327, 327, 367, 367, 379, 379, 406, 406, 460, 460, 469, 469, 485, 485, 575, 575, 650, 650, 682, 682, 769, 769]}}, "density_of_states": {"bin_width_cm-1": 50, "percent_of_modes": [3, 9, 14, 8, 11, 10, 11, 4, 7, 9, 2, 3, 3, 4, 0, 3, 0]}, "mean_frequency_cm-1": 311, "mean_frequency_by_element_cm-1": {"V": 334, "F": 305}, "debye_temperature_of_the_mean_frequency_K": 597, "widest_gap_cm-1": 69, "branch_groups": [{"branches": 50, "range_cm-1": [0, 661], "kinetic_energy_percent": {"F": 78, "V": 22}}, {"branches": 2, "range_cm-1": [678, 688], "kinetic_energy_percent": {"F": 98}}, {"branches": 2, "range_cm-1": [757, 822], "kinetic_energy_percent": {"F": 56, "V": 44}}], "zero_point_energy_meV_per_atom": 57.9, "vibrational_free_energy_meV_per_atom": {"50 K": 57, "100 K": 55, "200 K": 43, "298 K": 23, "600 K": -77, "1000 K": -266}, "vibrational_entropy_J_per_K_mol_atoms": {"50 K": 2.3, "100 K": 7.0, "200 K": 16.1, "298 K": 23.5, "600 K": 38.9, "1000 K": 51.2}, "isochoric_heat_capacity_J_per_K_mol_atoms": {"50 K": 4.2, "100 K": 9.7, "200 K": 16.7, "298 K": 20.1, "600 K": 23.5, "1000 K": 24.4}, "isochoric_specific_heat_at_298_K_J_per_g_K": 0.77, "mean_on_site_force_constant_N_per_m": {"V": 458, "F": 146}, "rms_displacement_along_one_axis_at_298_K_Å": null, "rms_displacement_along_one_axis_at_0_K_Å": null, "rms_displacement_by_axis_at_298_K_Å": null}, "ground_state": {"method": "r²SCAN+U", "program": "dft", "energy_above_hull_meV_per_atom": 7, "magnetic_order": "antiferromagnetic"}, "notes_on_the_results": {"notes": ["The zone's boundary is listed only where a wave doubles the cell. The softest mode there has 68% of its kinetic energy on F and 32% on V.", "A mode at Γ or on the zone's boundary is too soft, beside the calculation's noise, to be sure of its frequency or that it's real, so the displacements are unsettled and may be far off, and the sums at 50 to 200 K are less sure than the rest.", "The forces are those of its calculated antiferromagnetic order at 0 K.", "Its d or f orbitals are ordered, and how its modes split depends on which of their states the search found.", "The remaining notes are on the crystal's structure and ground state.", "The crystal's relaxation began in space group Imma with 18 atoms in the primitive cell, and didn't keep that symmetry."]}, "run_times": {"this_property": ["r²SCAN+U single point, 137 runs (spin-polarised): from 34 s (18 atoms, 128 k-points) to 2.9 min (36 atoms, 64 k-points) on 16 vCPUs (AMD EPYC), summing to 4.2 h.", "PBEsol+U single point, 5 runs (18 atoms, spin-polarised): from 13 s (24 k-points, light settings) to 55 s (5×5×5 k-mesh) on 4 vCPUs, summing to 2.2 min.", "PBEsol+U search for the lowest filling of the orbitals, 2 runs (18 atoms, spin-polarised, light settings): 22 s (2×2×2 k-mesh) and 96 s (16 k-points) on 4 vCPUs (Intel Xeon).", "PBEsol+U relaxation, 2 runs (18 atoms, spin-polarised): 13 s (36 k-points, 2 steps) and 55 s (48 k-points, 9 steps) on 4 vCPUs (Intel Xeon 6975P-C).", "PBEsol+U single point with band energies, 2 runs (18 atoms, 5×5×5 k-mesh, spin-polarised): 55 s (bands at 82 k-points) and 3.6 min (bands at 131 k-points) on 4 vCPUs (Intel Xeon).", "PBEsol+U DFPT permittivity and Born charges with their ground state (18 atoms, 75 k-points, 144-point k-mesh for the field's response in a reduced basis, spin-polarised): 4.2 min on 16 vCPUs (AMD EPYC).", "phonopy, phonon spectrum and thermal properties from given force constants (18 atoms): 25 s on 4 vCPUs (Intel Xeon).", "phonopy, phonon density of states from given force constants (18 atoms): 11 s on 4 vCPUs (Intel Xeon).", "phonopy, phonon dispersion from given force constants (18 atoms): 1 s on 4 vCPUs (Intel Xeon).", "Together these used 68 vCPU-hours."]}}